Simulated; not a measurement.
{"formula": "RbB3O5", "space_group": "P2_12_12_1", "property": "refractive index and optical absorption", "method": {"name": "r²SCAN by independent particles, moved to HSE06's gap, without excitons, local fields, phonons or spin–orbit coupling", "program": "dft", "known_error": "In our tests on 54 crystals with direct gaps over 1.2 eV, it missed the refractive index measured below the gap by 3% on average, while Abbe numbers were about a quarter too high, and absorption near the edge was often only half the measured."}, "notes": ["The onsets share the error of HSE06's gap. In our tests on 19 crystals other than halides to which it gave over 6 eV, HSE06 missed the measured gap, mostly an edge of absorption, by 0.65 eV on average, and was usually too narrow.", "The remaining notes are on the crystal's structure and ground state.", "The gap in r²SCAN is typically 20 to 30% too narrow, by our tests."], "values": {"refractive_index_at_long_wavelengths": 1.53, "electronic_permittivity": 2.35, "refractive_index_at_589_nm": 1.54, "refractive_index_at_589_nm_by_polarisation": {"along a": 1.5, "along b": 1.56, "along c": 1.56}, "birefringence_at_long_wavelengths": 0.059, "birefringence_at_589_nm": 0.061, "abbe_number": 84, "onset_of_direct_absorption_at_1_per_μm_eV": 7.9, "onset_above_band_gap_eV": 0.69, "onset_of_direct_absorption_at_10_per_μm_eV": 8.58, "direct_absorption_at_589_nm_per_μm": 0, "efficiency_of_an_ideal_solar_cell_0.5_μm_thick_by_direct_absorption_percent": 0.0}, "structure": {"cell": {"a": 6.226, "b": 8.461, "c": 8.735}, "sites": [["Rb", "4a", 0.134, 0.1566, 0.3964], ["B", "4a", 0.128, 0.21, 0.7974], ["B", "4a", 0.1315, 0.4996, 0.7563], ["B", "4a", 0.2149, 0.3805, 0.0087], ["O", "4a", 0.0909, 0.061, 0.7435], ["O", "4a", 0.1292, 0.3357, 0.6997], ["O", "4a", 0.1736, 0.2298, 0.9515], ["O", "4a", 0.2175, 0.5072, 0.9131], ["O", "4a", 0.2359, 0.3946, 0.1628]], "relaxed_in": "r²SCAN", "starting_structure": "a measured one from the Crystallography Open Database"}, "ground_state": {"method": "r²SCAN", "program": "dft", "energy_above_hull_meV_per_atom": 1, "magnetic_order": "none"}, "notes_on_the_results": {"notes": ["Every transition is moved up by 1.12 eV, which makes the least direct gap 7.24 eV, as in HSE06. The band gap in HSE06 is 7.21 eV, and without phonons nothing is absorbed between the two.", "The transition across r²SCAN's least direct gap, at Γ, is weak: its Kane energy 2|p|²/m is 0.01 eV, as a mean over polarisations (0.00 along a, 0.04 along b and 0.00 along c). The first transition at that point whose mean Kane energy is 1 eV or more lies 2.13 eV higher.", "Direct absorption that is under 1 per μm, but can still matter in a thick piece, begins at the least direct gap of 7.24 eV.", "Some polarisation reaches 1 per μm at 7.84 eV, and at 8.10 eV all of them do, a spread of 0.26 eV. By axis, it is first reached at 8.10 eV along a, 8.02 eV along b and 7.84 eV along c.", "Up to 14 eV, the mean ε₂, smoothed, has peaks of 2.0 at 9.8 eV and 2.1 at 10.8 eV."]}, "run_times": {"this_property": ["HSE06 single point with band energies (36 atoms, 3×3×3 k-mesh, bands at 8 k-points): 51 s on 16 vCPUs (AMD EPYC).", "r²SCAN single point with independent-particle optics, 2 runs (36 atoms, 54 k-points): 23 s (1 k-point for the optics, 71 empty bands) and 3.1 min (108 empty bands) on 16 vCPUs (AMD EPYC).", "Together these used 69 vCPU-minutes."]}}